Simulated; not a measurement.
{"formula": "P4O8", "space_group": "C2/c", "property": "Bader charges", "method": {"name": "r²SCAN+rVV10, with Bader's analysis of the density", "program": "our DFT code", "known_error": "In our tests on over 100 crystals, our DFT code's and VASP's mean charges of an element differed by 0.01 e in the median, and by about 0.3 e at most, in perchlorates, where our DFT code's match a calculation with all the electrons."}, "notes": ["Sites are numbered by element in the order of the structure's list, and are given only where an element's atoms differ by 0.05 e or more.", "A Bader charge is not an oxidation state: in a salt it's usually smaller, and in an alloy it also counts how the atoms share the space.", "Our own script averages the atoms' charges, and gives any maximum of the density on a bond between two like atoms of a non-metal or metalloid to those atoms.", "The remaining notes are on the crystal's structure and ground state.", "In a crystal of molecules, the gap in r²SCAN+rVV10 was typically 35 to 45% narrower than by G₀W₀ in our tests."], "values": {"mean_charges_e": {"P": 3.1, "O": -1.55}, "charges_of_unlike_sites_e": {"P1": 2.37, "P2": 3.83, "O1": -1.56, "O2": -1.59, "O3": -1.57, "O4": -1.57, "O5": -1.49}, "mean_basin_volumes_Å3": {"P": 8.3, "O": 15.7}}, "structure": {"cell": {"a": 9.566, "b": 10.094, "c": 6.623, "beta": 97.73}, "sites": [["P", "8f", 0.0375, 0.1822, 0.04], ["P", "8f", 0.1438, 0.3862, 0.3281], ["O", "4e", 0, 0.115, 0.25], ["O", "4e", 0, 0.4654, 0.25], ["O", "8f", 0.0971, 0.2924, 0.4984], ["O", "8f", 0.1607, 0.2905, 0.1444], ["O", "8f", 0.2383, 0.0271, 0.6055]], "relaxed_in": "r²SCAN+rVV10", "starting_structure": "a calculated one from the Materials Project"}, "ground_state": {"method": "r²SCAN+rVV10", "program": "our DFT code", "energy_above_hull_meV_per_atom": 75, "magnetic_order": "none"}, "notes_on_the_results": {"notes": ["The remaining notes are on the crystal's structure and ground state.", "Another structure of this formula, one built by analogy in space group Pnma, whose strongest bonds, judged by their lengths, form layers, lies 66 meV per atom below the crystal."]}, "run_times": {"this_property": ["Our DFT code, r²SCAN+rVV10 single point with Bader charges (24 atoms, 128 k-points): 23 s on 16 vCPUs (Intel Xeon)."]}}